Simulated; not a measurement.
{"formula": "C9H7NaO7", "space_group": "P-1", "property": "Seebeck coefficient against doping and temperature", "of": {"carriers": "electrons"}, "method": {"name": "Boltzmann equation at a constant relaxation time, on HSE06's bands with spin–orbit coupling, as our own script fitted them to its levels and r²SCAN's", "program": "The DFT code and BoltzTraP2 26.3.1", "known_error": "In our only tests with gaps over 1 eV in r²SCAN, on three oxides and TiCoSb, whose gaps reach 2.2 eV, it fell short of all 14 measured coefficients, typically by a third. Our checks add no k-points between the lines that a note describes, so a value can occasionally be off by several times what they show, above all where many bands cross near an edge, as in a supercell."}, "notes": ["Each mass is that of one parabolic band with as many electrons and the same conductivity or Seebeck coefficient.", "While one sign of carrier conducts, the coefficient depends on how the relaxation time changes with energy, and not on its length. The second set of values has scattering in proportion to the density of states, which in doped crystals missed measurements by more, nearly always falling short, and sometimes had the wrong sign.", "The highest power factor is sought among the dopings of 10¹⁷ to 10²¹ per cm³ that give the coefficient the carriers' own sign, and leave the Fermi level within 0.5 eV of the gap.", "Doping only moves the Fermi level in the static crystal's bands, which is crude at 10²¹ per cm³. Phonon drag and polarons are left out, and whether the crystal can be so doped or so heated isn't calculated.", "The remaining notes are on the crystal's structure and ground state.", "The gap in r²SCAN+rVV10 is typically 20 to 30% too narrow, by our tests."], "caution": "Some of these results are doubtful; see the notes after them.", "values": {"net_doping_per_cm3": [1e+18, 1e+19, 1e+20, 1e+21], "seebeck_coefficient_microvolt_per_K": {"300 K": [-725, -526, -328, -123], "600 K": [-751, -552, -353, -145], "900 K": [-766, -568, -369, -163]}, "seebeck_coefficient_with_scattering_by_density_of_states_microvolt_per_K": {"300 K": [-739, -541, -343, -146], "600 K": [-774, -576, -376, -171], "900 K": [-788, -590, -391, -186]}, "seebeck_coefficient_by_axis_microvolt_per_K": {"best conducting": {"300 K": [-738, -539, -340, -132], "600 K": [-754, -555, -356, -145], "900 K": [-763, -564, -365, -157]}, "second": {"300 K": [-699, -500, -301, -92], "600 K": [-758, -559, -361, -169], "900 K": [-806, -607, -409, -216]}, "third": {"300 K": [-655, -457, -257, -46], "600 K": [-699, -500, -301, -97], "900 K": [-732, -534, -335, -138]}}, "conductivity_over_relaxation_time_1e18_per_ohm_m_s": {"300 K": [0.0026, 0.026, 0.26, 2.4], "600 K": [0.0021, 0.021, 0.2, 1.8], "900 K": [0.0017, 0.017, 0.17, 1.5]}, "conductivity_over_relaxation_time_by_axis_1e18_per_ohm_m_s": {"best conducting": {"300 K": [0.0062, 0.062, 0.62, 6.0], "600 K": [0.0052, 0.052, 0.51, 4.7], "900 K": [0.0043, 0.043, 0.42, 3.8]}, "second": {"300 K": [0.00093, 0.0093, 0.091, 0.7], "600 K": [0.00065, 0.0065, 0.064, 0.55], "900 K": [0.0006, 0.006, 0.059, 0.57]}, "third": {"300 K": [0.00078, 0.0078, 0.073, 0.41], "600 K": [0.00037, 0.0037, 0.036, 0.25], "900 K": [0.00025, 0.0025, 0.024, 0.19]}}, "fermi_level_above_the_conduction_band_bottom_eV": {"300 K": [-0.17, -0.11, -0.05, 0.03], "600 K": [-0.38, -0.26, -0.14, 0.0], "900 K": [-0.59, -0.41, -0.23, -0.03]}, "conductivity_mass_in_electron_masses": {"300 K": [11, 11, 11, 12], "600 K": [14, 14, 14, 15], "900 K": [17, 17, 17, 18]}, "seebeck_mass_in_electron_masses": {"300 K": [6.0, 6.0, 5.9, 4.7], "600 K": [3.7, 3.7, 3.6, 2.9], "900 K": [2.8, 2.8, 2.7, 2.3]}, "highest_power_factor_over_relaxation_time_1e10_W_per_m_K2_s": {"300 K": 4.4, "600 K": 4.4, "900 K": 4.3}, "doping_at_that_power_factor_per_cm3": {"300 K": 5e+20, "600 K": 6e+20, "900 K": 7e+20}, "seebeck_coefficient_at_that_power_factor_microvolt_per_K": {"300 K": -186, "600 K": -196, "900 K": -199}, "gap_of_these_bands_eV": 4.29}, "structure": {"cell": {"a": 6.873, "b": 6.876, "c": 10.524, "alpha": 87.86, "beta": 83.17, "gamma": 68.17}, "sites": [["Na", "2i", 0.2163, 0.3234, 0.4123], ["H", "2i", -0.0317, 0.8238, 0.0876], ["H", "2i", 0.0684, 0.3396, 0.1588], ["H", "2i", 0.1146, 0.7573, 0.6942], ["H", "2i", 0.2013, 0.513, 0.6757], ["H", "2i", 0.2403, 0.9853, 0.5739], ["H", "2i", 0.2375, 0.7695, 0.8999], ["H", "2i", 0.3004, 0.2667, 0.8519], ["C", "2i", 0.0244, 0.8289, 0.3367], ["C", "2i", 0.1273, 0.8071, 0.1012], ["C", "2i", 0.1827, 0.8123, 0.2236], ["C", "2i", 0.2773, 0.776, 0.9958], ["C", "2i", 0.3599, 0.2854, 0.1031], ["C", "2i", 0.3899, 0.7861, 0.2409], ["C", "2i", 0.4441, 0.8089, 0.3722], ["C", "2i", 0.4605, 0.2466, 0.865], ["C", "2i", 0.4835, 0.7499, 0.0122], ["O", "2i", 0.0533, 0.693, 0.4185], ["O", "2i", 0.0769, 0.6348, 0.7111], ["O", "2i", 0.1497, 0.0034, 0.6629], ["O", "2i", 0.1688, 0.3104, 0.0771], ["O", "2i", 0.309, 0.9618, 0.4368], ["O", "2i", 0.3872, 0.3154, 0.5921], ["O", "2i", 0.4057, 0.292, 0.2113]], "relaxed_in": "r²SCAN+rVV10", "starting_structure": "a measured one from the Crystallography Open Database"}, "ground_state": {"method": "r²SCAN+rVV10", "program": "dft", "energy_above_hull_meV_per_atom": 132, "magnetic_order": "none"}, "notes_on_the_results": {"notes": ["The electrons are so heavy that they may hop rather than move in bands, which the calculation assumes.", "The bands are r²SCAN's, corrected by a fit to HSE06's own levels at 37 k-points. Near the edges the fit misses a point that is left out of it by about 8 meV, on average.", "The bands have a gap of 4.29 eV, against a gap of 3.45 eV in r²SCAN with spin–orbit coupling.", "Within 0.3 eV of their bottom, the conduction bands have minima at the zone-boundary point k = (0, 0.5, 0) (one valley) and at the zone-boundary point k = (0, 0, 0.5) (one valley, 0.18 eV higher). Here k is in the reciprocal axes of the conventional cell. Valleys with a barrier of under 15 meV between them count as one. Where two bands cross, the interpolation can make the crossing look like a valley.", "The sums count the calculated bands' states within 1.2 eV of the band edges, with BoltzTraP2's limit on the Fermi function's argument (fd._FD_XMAX) set to 60. For the second set, our script finds the mean squared velocity at each energy in bins of 0.005 meV, on up to eight randomly shifted k-meshes.", "BoltzTraP2 interpolated the bands from 561 k-points that symmetry leaves distinct, and misses further points near the edges by about 1 meV. The crystal's lattice planes lie up to 10.4 Å apart, so each k-point near a band edge was put on a line of 12 across the zone, at right angles to those planes. As a check, the sums were repeated with lines of half as many, and with a Fourier series that is smoother from one line to the next, each time with other random shifts. That changes the given tables of Seebeck coefficients and conductivities by 1% or less, with a coefficient's size taken as at least 86 μV/K and at most 500.", "The values without an axis are for grains of all orientations side by side. In so low a symmetry the axes are the conductivity's principal ones, which are found anew at each doping and temperature. It can conduct under 5% as well along the third as it does at best, so the coefficient there is of little use.", "The remaining notes are on the crystal's structure and ground state.", "Its volume ends 5% smaller than in the measured structure from which it began."]}, "run_times": {"this_property": ["r²SCAN single point, 2 runs (48 atoms): 10 s (24 k-points) and 19 s (90 k-points) on 16 vCPUs (AMD EPYC).", "r²SCAN single point with band energies, 3 runs (48 atoms, 24 k-points): from 10 s (bands at 15 k-points) to 25 s (bands at 82 k-points) on 16 vCPUs (AMD EPYC), summing to 54 s.", "r²SCAN+SOC single point with band energies, 5 runs (48 atoms, 24 k-points): from 39 s (bands at 7 k-points) to 1.9 min (bands at 77 k-points) on 16 vCPUs (Intel Xeon), summing to 7.8 min.", "Gaussian-process model of a hybrid's correction to the bands, 3 runs: 2 s each on 4 vCPUs (Intel Xeon), summing to 6 s.", "HSE06+SOC single point with band energies, 4 runs (48 atoms, 12 k-points, light settings): from 1.9 min (bands at 9 k-points) to 3.0 min (bands at 6 k-points) on 32 vCPUs (Intel Xeon), summing to 9.7 min.", "r²SCAN+SOC single point with band energies, 5 runs (48 atoms, 24 k-points, bands at 79 k-points): 2.5 to 3.3 min each on 16 vCPUs (Intel Xeon), summing to 15 min.", "BoltzTraP2, band interpolation and Boltzmann transport, 3 runs (48 atoms, 13 bands): from 13 s (561 irreducible k-points) to 16 s (282 irreducible k-points) on 4 vCPUs (Intel Xeon), summing to 43 s.", "BoltzTraP2, band interpolation and search for valleys (48 atoms, 13 bands, 172 irreducible k-points): 2 s on 4 vCPUs (Intel Xeon).", "Together these used 12 vCPU-hours."]}}